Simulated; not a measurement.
{"formula": "TlSnSbO6", "space_group": "P4_2nm", "property": "refractive index and optical absorption", "method": {"name": "r²SCAN by independent particles, moved to HSE06's gap, without excitons, local fields, phonons or spin–orbit coupling", "program": "dft", "known_error": "In our tests on 54 crystals with direct gaps over 1.2 eV, it missed the refractive index measured below the gap by 3% on average, while Abbe numbers were about a quarter too high, and absorption near the edge was often only half the measured."}, "notes": ["The onsets share the error of HSE06's gap. In our tests on 31 oxides and halides of Zn, Cd, Ga, In, Ge, Sn or Sb, HSE06's gap was nearly always narrower than the measured one, by 0.55 eV on average.", "The remaining notes are on the crystal's structure and ground state.", "The gap of an oxide of Zn, Cd, In or tetravalent Sn in r²SCAN is often half the real one."], "caution": "Some of these results are doubtful; see the notes after them.", "structure": {"cell": {"a": 4.836, "c": 9.74}, "sites": [["Tl", "2a", 0, 0, 0], ["Sn", "2a", 0, 0, 0.3316], ["Sb", "2a", 0, 0, 0.667], ["O", "4c", 0.1792, 0.1792, 0.5044], ["O", "4c", 0.1986, 0.1986, 0.8164], ["O", "4c", 0.2084, 0.2084, 0.1776]], "relaxed_in": "r²SCAN", "starting_structure": "a calculated one from the Alexandria database"}, "values": {"refractive_index_at_long_wavelengths": 2.07, "electronic_permittivity": 4.3, "refractive_index_at_589_nm": 2.17, "refractive_index_at_589_nm_by_polarisation": {"across c": 2.17, "along c": 2.18}, "birefringence_at_long_wavelengths": 0.055, "birefringence_at_589_nm": 0.009, "abbe_number": null, "onset_of_direct_absorption_at_1_per_μm_eV": 2.51, "onset_above_band_gap_eV": 0.82, "onset_of_direct_absorption_at_10_per_μm_eV": 3.73, "direct_absorption_at_589_nm_per_μm": 0.038, "efficiency_of_an_ideal_solar_cell_0.5_μm_thick_by_direct_absorption_percent": 8.3}, "ground_state": {"method": "r²SCAN", "program": "dft", "energy_above_hull_meV_per_atom": 25, "magnetic_order": "none"}, "notes_on_the_results": {"notes": ["Every transition is moved up by 1.06 eV, which makes the least direct gap 1.76 eV, as in HSE06. The band gap in HSE06 is 1.69 eV, and without phonons nothing is absorbed between the two.", "The transition across r²SCAN's least direct gap, at Γ, is forbidden or nearly so: its Kane energy 2|p|²/m is under 0.01 eV. The first transition at that point whose mean Kane energy is 1 eV or more lies 0.73 eV higher.", "Direct absorption that is under 1 per μm, but can still matter in a thick piece, begins at the least direct gap of 1.76 eV.", "Some polarisation reaches 1 per μm at 2.49 eV, and at 3.11 eV all of them do, a spread of 0.62 eV. By axis, it is first reached at 2.49 eV across c and 3.11 eV along c.", "Up to 9 eV, the mean ε₂, smoothed by 0.1 eV, has peaks of 3.4 at 7.2 eV and 3.2 at 8.6 eV.", "Light of 589 nm lies above the direct gap, so the index there is the real part of a complex one, which we haven't tested and which can change fast with the wavelength. The mean index rises by 0.1512 from 656 to 486 nm, for an Abbe number of 7.8, which doesn't count, since the crystal absorbs at or near those wavelengths.", "Sunlight (AM1.5G) offers 22.9 mA/cm² above the band gap of 1.69 eV, of which a film 500 nm thick on a mirror, with no reflection at its front, absorbs 6.6 by direct transitions. With only the radiative loss of a perfect absorber with that gap, a film's efficiency would be 8.3%. That is as uncertain as the absorption near the edge.", "The shift exceeds the gap that it corrects, so the strength of the absorption near the edge is uncertain. If p, d or f levels of Tl and Sb form a band edge, spin–orbit coupling mixes them, which can brighten a weak or forbidden transition, though not one that parity forbids, and can shrink the spread between polarisations."]}, "run_times": {"this_property": ["HSE06 single point with band energies (18 atoms, 64 k-points, bands at 2 k-points): 50 s on 16 vCPUs (Intel Xeon).", "r²SCAN single point with independent-particle optics (18 atoms, 150 k-points, 75-point k-mesh for the optics, 129 bands, k·p interpolation between the k-points): 58 s on 4 vCPUs (Intel Xeon).", "r²SCAN single point with independent-particle optics (18 atoms, 150 k-points, 1 k-point for the optics, 24 empty bands): 28 s on 4 vCPUs (Intel Xeon).", "Together these used 19 vCPU-minutes."]}}